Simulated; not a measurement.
{"material": "amorphous Sc₀.₈Nb₀.₂O₁.₇ on GaN", "family": "amorphous insulators on GaN and silicon carbide", "design": {"channel": "GaN", "host": "Sc", "guest": "Nb", "share": 0.2, "nitrogen": 0}, "what": "one cell of amorphous Sc₀.₈Nb₀.₂O₁.₇", "formula": "Nb8Sc32O68", "method": "Quenched from the melt with the learned potential PET-MAD, which also gave the vibrations, and relaxed with its cell in r²SCAN (our DFT code). The gap with vibrations is from one snapshot, so its difference from the gap at rest is noisy. A gap is at Γ. It passes over one filled level for every 20 anions, and up to as many empty ones that are spread over fewer than ten atoms. Our DFT code is version 0.2.0, and VASP is version 6.6.1, in our patched build r10. PET-MAD gives forces in two ways, as the gradient of its energy and by a quicker direct prediction, which needn't agree with it. This cell was quenched with the gradient, and the glasses in the method's own check against measurements with the direct forces. The optical permittivity is from r²SCAN in VASP.", "check_against_measurements": {"summary": "Barriers for holes were compared with 18 photoemission values from three groups, mostly of simple oxides on GaN. A change of insulator within one group's values was 0.63 eV off, against 1.03 eV for predicting no change, but among the metal oxides alone it was hardly better than predicting no change. Barriers for electrons failed the same check (1.6 eV off, no better than no change), and oxynitrides, the interface's own dipole and the other properties are unchecked.", "properties": {"barrier for holes": {"bar": "missed, with an error in a change of 0.63 eV, where 0.5 was allowed and predicting no change gives 1.03", "least_change_taken_as_resolved": "0.65 eV"}}, "failed": {"barrier for electrons": "an error in a change of 1.63 eV, against a bar of 0.50 and 1.60 for predicting no change"}}, "known_limit": "Against 12 measured cases on GaN and SiC, ten of this method's conduction edges were within about 0.8 eV, as often high as low. MgO's was about 3 eV too low, and that of an oxide of Al and Ti 1.5 eV too high. So a change in the barrier for electrons between insulators was no better than predicting none.", "caveats": ["By our own rule, a cell is partly crystallised if its cations' strongest Bragg peak is over half a perfect crystal's. Glassy ones have 0.15 to 0.4 of it, and some lie between.", "The hybrid's gaps of these glasses can miss those of real films by about 2 eV either way. Silica's is 9.9 eV against a measured 8.9 (Afanas'ev and Stesmans, 2000), and MgO's barriers on GaN are 2.3 eV for holes and 0.1 for electrons, against a measured 1.2 and 2.8 (Supardan and colleagues, 2019)."], "quench_ps": 14.7, "partly_crystallised": false, "density_g_cm3": 4.0, "optical_permittivity_zz": 4.354, "gap_ev": {"r2scan": 3.749, "hse06": 4.823, "dielectric_dependent_pbe0": 5.407, "dielectric_dependent_pbe0_with_vibrations": 5.046}, "cations": {"Nb": {"anions_around": 5.625, "median_bond_angstrom": 1.954}, "Sc": {"anions_around": 6.188, "median_bond_angstrom": 2.123}}, "largest_force_left_ev_angstrom": 0.05, "structure_from_learned_potential": {"lattice_angstrom": [[11.092, 0.0, 0.0], [0.0, 11.092, 0.0], [0.0, 0.0, 11.092]], "sites_fractional": [["O", 0.4704, 0.871, 0.9456], ["O", 0.206, 0.3883, 0.9592], ["O", 0.6816, 0.5863, 0.5013], ["O", 0.1428, 0.9534, 0.6028], ["O", 0.4347, 0.4933, 0.8277], ["O", 0.463, 0.5203, 0.5559], ["Sc", 0.0885, 0.2318, 0.2743], ["Sc", 0.3686, 0.691, 0.1109], ["Sc", 0.7752, 0.4327, 0.606], ["O", 0.3496, 0.0963, 0.5379], ["Sc", 0.8121, 0.2264, 0.3363], ["O", 0.4305, 0.4612, 0.2833], ["O", 0.6736, 0.4376, 0.7756], ["Sc", 0.8831, 0.6785, 0.0073], ["Sc", 0.0588, 0.1604, 0.9578], ["O", 0.9733, 0.145, 0.4096], ["Sc", 0.5793, 0.1741, 0.1036], ["Sc", 0.3945, 0.9187, 0.54], ["O", 0.6672, 0.5282, 0.2588], ["O", 0.305, 0.6826, 0.9237], ["Nb", 0.8332, 0.9388, 0.2257], ["Sc", 0.5576, 0.8944, 0.3286], ["Sc", 0.3066, 0.2346, 0.025], ["O", 0.687, 0.4422, 0.0179], ["O", 0.3398, 0.7469, 0.6242], ["O", 0.9311, 0.6397, 0.3734], ["Sc", 0.059, 0.7177, 0.2635], ["O", 0.9544, 0.3775, 0.5889], ["O", 0.6123, 0.3383, 0.5769], ["O", 0.3867, 0.1503, 0.1956], ["Nb", 0.1528, 0.7777, 0.9653], ["O", 0.6666, 0.0592, 0.7068], ["O", 0.2932, 0.3532, 0.6878], ["O", 0.9482, 0.5735, 0.1435], ["Sc", 0.4003, 0.9715, 0.1206], ["O", 0.7431, 0.8975, 0.3613], ["Nb", 0.2622, 0.4685, 0.303], ["O", 0.0331, 0.7271, 0.6273], ["O", 0.9551, 0.3039, 0.9823], ["Nb", 0.572, 0.4448, 0.1409], ["O", 0.4952, 0.7658, 0.4484], ["O", 0.8397, 0.5949, 0.662], ["O", 0.4904, 0.7987, 0.1793], ["Sc", 0.8002, 0.3609, 0.8979], ["Sc", 0.2572, 0.5007, 0.8363], ["Sc", 0.592, 0.5523, 0.8887], ["Nb", 0.3459, 0.1456, 0.3655], ["O", 0.5925, 0.994, 0.1586], ["O", 0.7717, 0.3885, 0.4202], ["O", 0.143, 0.8712, 0.8268], ["Sc", 0.144, 0.3838, 0.5809], ["O", 0.1848, 0.0805, 0.3379], ["Sc", 0.5209, 0.0393, 0.8339], ["Sc", 0.4797, 0.3799, 0.6983], ["O", 0.8993, 0.0173, 0.6938], ["O", 0.2353, 0.3022, 0.3865], ["O", 0.1526, 0.7901, 0.4059], ["O", 0.4694, 0.326, 0.0634], ["O", 0.6405, 0.2944, 0.2308], ["O", 0.2603, 0.8479, 0.0824], ["O", 0.8169, 0.0994, 0.196], ["O", 0.7022, 0.6934, 0.9423], ["Sc", 0.1917, 0.6804, 0.5461], ["Nb", 0.7912, 0.088, 0.8408], ["O", 0.1604, 0.3985, 0.1913], ["O", 0.9252, 0.0404, 0.9299], ["O", 0.2326, 0.6239, 0.2194], ["O", 0.4844, 0.2418, 0.4115], ["O", 0.1919, 0.5245, 0.4492], ["Sc", 0.8502, 0.498, 0.2876], ["O", 0.8419, 0.2355, 0.7609], ["Nb", 0.0178, 0.8897, 0.6886], ["Sc", 0.751, 0.9735, 0.5494], ["O", 0.7916, 0.8199, 0.1148], ["O", 0.935, 0.3369, 0.2563], ["Sc", 0.0747, 0.9663, 0.4222], ["O", 0.9881, 0.899, 0.2726], ["O", 0.4416, 0.1004, 0.9876], ["O", 0.6936, 0.181, 0.9472], ["O", 0.414, 0.9505, 0.7215], ["Sc", 0.2768, 0.1685, 0.7038], ["O", 0.5662, 0.9846, 0.4987], ["O", 0.9242, 0.8871, 0.5219], ["Sc", 0.5664, 0.1588, 0.5679], ["O", 0.3945, 0.9714, 0.3378], ["Sc", 0.5861, 0.4063, 0.4081], ["O", 0.5564, 0.6963, 0.7477], ["O", 0.1147, 0.2076, 0.6271], ["O", 0.0277, 0.7846, 0.0762], ["O", 0.4698, 0.1967, 0.731], ["O", 0.693, 0.9336, 0.8886], ["Sc", 0.9859, 0.6, 0.7629], ["Sc", 0.3981, 0.7874, 0.7977], ["Sc", 0.853, 0.7082, 0.5216], ["Sc", 0.0447, 0.4478, 0.0371], ["O", 0.8964, 0.5178, 0.9033], ["Nb", 0.5483, 0.6623, 0.5689], ["O", 0.145, 0.5368, 0.6909], ["O", 0.4979, 0.5789, 0.0571], ["O", 0.0948, 0.615, 0.9266], ["O", 0.147, 0.1714, 0.1088], ["O", 0.7564, 0.1492, 0.5005], ["Sc", 0.7332, 0.783, 0.7858], ["Sc", 0.9397, 0.1964, 0.592], ["O", 0.2205, 0.1536, 0.8746], ["Sc", 0.6213, 0.8374, 0.039], ["O", 0.7112, 0.8002, 0.606], ["O", 0.9142, 0.7741, 0.8247]]}, "structure_after_r2scan": {"lattice_angstrom": [[10.984, 0.029, 0.029], [0.029, 11.115, 0.184], [0.029, 0.184, 11.121]], "sites_fractional": [["O", 0.4801, 0.8564, 0.9349], ["O", 0.2057, 0.3897, 0.9625], ["O", 0.6881, 0.5878, 0.4945], ["O", 0.1497, 0.9455, 0.5904], ["O", 0.438, 0.5012, 0.8277], ["O", 0.472, 0.5212, 0.5614], ["Sc", 0.0841, 0.2326, 0.2744], ["Sc", 0.3686, 0.6938, 0.1057], ["Sc", 0.7855, 0.4084, 0.6053], ["O", 0.3562, 0.1031, 0.5408], ["Sc", 0.8036, 0.2254, 0.3331], ["O", 0.4272, 0.4592, 0.2791], ["O", 0.6712, 0.4442, 0.7732], ["Sc", 0.8812, 0.6811, 0.0041], ["Sc", 0.0648, 0.1676, 0.9562], ["O", 0.969, 0.1378, 0.4044], ["Sc", 0.5944, 0.1674, 0.0996], ["Sc", 0.3835, 0.9208, 0.5469], ["O", 0.6621, 0.523, 0.2591], ["O", 0.2977, 0.6823, 0.9253], ["Nb", 0.8244, 0.94, 0.2229], ["Sc", 0.5548, 0.8938, 0.3382], ["Sc", 0.3113, 0.235, 0.03], ["O", 0.6895, 0.448, 0.0163], ["O", 0.3298, 0.7498, 0.6273], ["O", 0.929, 0.6384, 0.3703], ["Sc", 0.0513, 0.7182, 0.2575], ["O", 0.9654, 0.3613, 0.5624], ["O", 0.613, 0.3341, 0.5803], ["O", 0.3841, 0.1574, 0.2009], ["Nb", 0.1505, 0.7838, 0.9649], ["O", 0.677, 0.0126, 0.7184], ["O", 0.3021, 0.3512, 0.6956], ["O", 0.9456, 0.5752, 0.1429], ["Sc", 0.3923, 0.9756, 0.1437], ["O", 0.7414, 0.8987, 0.3647], ["Nb", 0.2582, 0.4722, 0.2997], ["O", 0.035, 0.7262, 0.6251], ["O", 0.9574, 0.3087, 0.9713], ["Nb", 0.5727, 0.4398, 0.1388], ["O", 0.4911, 0.7646, 0.4565], ["O", 0.8617, 0.5648, 0.6468], ["O", 0.4806, 0.8026, 0.1862], ["Sc", 0.7966, 0.3639, 0.8941], ["Sc", 0.2605, 0.496, 0.8324], ["Sc", 0.5957, 0.5627, 0.8879], ["Nb", 0.3443, 0.1547, 0.3693], ["O", 0.5939, 0.9907, 0.1713], ["O", 0.7665, 0.3834, 0.4189], ["O", 0.1375, 0.877, 0.8238], ["Sc", 0.1492, 0.3798, 0.5826], ["O", 0.1855, 0.0828, 0.3405], ["Sc", 0.5162, 0.0299, 0.8444], ["Sc", 0.4919, 0.3792, 0.7087], ["O", 0.9091, 0.0242, 0.691], ["O", 0.2341, 0.3018, 0.3878], ["O", 0.1491, 0.7847, 0.3979], ["O", 0.475, 0.3234, 0.0572], ["O", 0.6456, 0.2898, 0.2217], ["O", 0.2611, 0.8549, 0.0772], ["O", 0.8092, 0.1018, 0.1889], ["O", 0.7025, 0.7069, 0.9384], ["Sc", 0.191, 0.6777, 0.5426], ["Nb", 0.7937, 0.0914, 0.8379], ["O", 0.1536, 0.4008, 0.1942], ["O", 0.9293, 0.0499, 0.9253], ["O", 0.2282, 0.6255, 0.2126], ["O", 0.4886, 0.2469, 0.4108], ["O", 0.1979, 0.5225, 0.4498], ["Sc", 0.8469, 0.4971, 0.2886], ["O", 0.8314, 0.243, 0.7444], ["Nb", 0.0187, 0.8893, 0.6828], ["Sc", 0.7509, 0.9678, 0.5446], ["O", 0.7882, 0.8114, 0.125], ["O", 0.9278, 0.3355, 0.2512], ["Sc", 0.0743, 0.9592, 0.4146], ["O", 0.9822, 0.9008, 0.267], ["O", 0.4469, 0.0913, 1.0], ["O", 0.7003, 0.1942, 0.9408], ["O", 0.4008, 0.9546, 0.7271], ["Sc", 0.2873, 0.1659, 0.711], ["O", 0.5631, 0.9805, 0.5054], ["O", 0.9245, 0.8871, 0.5211], ["Sc", 0.5617, 0.1583, 0.5625], ["O", 0.3918, 0.9753, 0.3437], ["Sc", 0.5814, 0.4193, 0.4172], ["O", 0.5557, 0.7047, 0.7472], ["O", 0.1239, 0.2019, 0.6346], ["O", 0.0222, 0.792, 0.0726], ["O", 0.4836, 0.1889, 0.7358], ["O", 0.6944, 0.9557, 0.9239], ["Sc", 0.9847, 0.604, 0.7637], ["Sc", 0.3918, 0.7842, 0.7964], ["Sc", 0.8581, 0.6985, 0.5241], ["Sc", 0.0412, 0.4503, 0.0371], ["O", 0.8902, 0.5238, 0.9038], ["Nb", 0.5602, 0.6637, 0.5723], ["O", 0.1411, 0.53, 0.6927], ["O", 0.5016, 0.5836, 0.0565], ["O", 0.0831, 0.6252, 0.9303], ["O", 0.1453, 0.1744, 0.1109], ["O", 0.7495, 0.1441, 0.5018], ["Sc", 0.7159, 0.8172, 0.7892], ["Sc", 0.9514, 0.1854, 0.5837], ["O", 0.2318, 0.1557, 0.8821], ["Sc", 0.6182, 0.8344, 0.05], ["O", 0.7155, 0.7886, 0.6063], ["O", 0.9021, 0.7841, 0.8061]]}, "run_times": ["r²SCAN and HSE06 on the channel's crystal in our DFT code (4 atoms): 11 s on 16 vCPUs (Intel Xeon).", "melt and quench of the insulator on the channel with PET-MAD, 10 runs (285 atoms): 665 to 1,555 s each on 16 vCPUs (AMD EPYC, Intel Xeon).", "r²SCAN relaxation of the stack in our DFT code, 10 runs (375 atoms): 385 to 1,239 s each on 16 vCPUs (AMD EPYC, Intel Xeon).", "melt, quench and vibrations of the glass with PET-MAD, on its energy's gradient, 6 runs (108 atoms): 3,341 to 3,578 s each on 4 vCPUs (AMD EPYC).", "r²SCAN relaxation of the glass in our DFT code, 6 runs (108 atoms): 97 to 418 s each on 16 vCPUs (AMD EPYC, Intel Xeon).", "levels of the glass in our DFT code, once with HSE06 and twice with dielectric-dependent PBE0, 6 runs (108 atoms): 257 to 333 s each on 16 vCPUs (AMD EPYC)."]}